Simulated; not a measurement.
{"series": "A free film of a compound in the phase α (corundum, R-3c) with (11-20) faces, 6 layers of cations thick, at its crystal's own lattice, with 2 × (H2O taken up) on each face of the cell", "what_changes": "the compound", "about": "These values are gathered from the members' own records, and the series may have further members that aren't given here. A pair of members is compared in the methods that have both. The methods disagree on it if two put it in opposite orders, each by more than any stated margin, and it's otherwise too close to tell if one is within that margin. Signs are counted likewise. A percentage is null where the mean size is within the margin. Agreement between methods doesn't show that they're right.", "quantities": [{"quantity": "the mean surface energy of its two faces, against free H2O at 0 K, in J/m²", "methods_and_checks": ["Single points, in VASP unless another code is named, on r²SCAN+rVV10 structures that the learned potential PET-MAD searched, at 0 K with static nuclei. One-shot HSE06 is HSE06's energy and levels on r²SCAN+rVV10's orbitals, without self-consistency. r²SCAN+rVV10's adsorption energies of water, with no vibrations, against 10 heats measured on oxides' powders: 39% off on average (our mark is 25%), and 10 are too large in size; the changes between them are 59% off (mark 50%), and 26 of 33 go the right way. This missed our marks. r²SCAN+rVV10's adsorption energies of water and ammonia, with no vibrations, against 6 from thermal desorption off single faces of TiO2 and MgO: 24% off on average (our mark is 25%), and 5 are too large in size; the changes between them are 40% off (mark 50%), and 6 of 6 go the right way. This met our marks. r²SCAN+rVV10's surface energies with water, against 7 measured on powders: 62% off on average (our mark is 25%), and 0 are too large in size; the changes between them are 92% off (mark 50%), and 13 of 17 go the right way. This missed our marks. A search with twice the effort, from another seed, found a lower form, by over 0.02 J/m², in 3 of 34 films with an ending or moved ions that keep their phase. The largest gain was 0.09 J/m², or 8% of their mean surface energy. The records give the forms so found, but a film with no such start may have missed as much."], "members": [{"member": "Al2O3", "r²SCAN+rVV10": 0.562, "r²SCAN": 0.456, "PBEsol": 0.404, "LDA": 0.251, "one-shot HSE06": 0.482}, {"member": "Ga2O3", "r²SCAN+rVV10": 0.409, "r²SCAN": 0.281, "PBEsol": 0.21, "LDA": 0.096, "one-shot HSE06": 0.279}], "agreement": {"margin": 0.02, "all methods": {"on_each_member's_sign": {"agree": 2, "disagree": 0}, "on_each_pair's_order": {"agree": 1, "disagree": 0}}, "r²SCAN against r²SCAN+rVV10": {"on_each_member's_sign": {"agree": 2, "disagree": 0}, "on_each_pair's_order": {"agree": 1, "disagree": 0}, "mean_difference": -0.117, "mean_absolute_difference_as_percent_of_the_mean_size": 24.1, "mean_absolute_difference_in_changes_between_members_as_percent_of_their_mean_size": 14.4}, "PBEsol against r²SCAN+rVV10": {"on_each_member's_sign": {"agree": 2, "disagree": 0}, "on_each_pair's_order": {"agree": 1, "disagree": 0}, "mean_difference": -0.178, "mean_absolute_difference_as_percent_of_the_mean_size": 36.8, "mean_absolute_difference_in_changes_between_members_as_percent_of_their_mean_size": 26.8}, "LDA against r²SCAN+rVV10": {"on_each_member's_sign": {"agree": 2, "disagree": 0}, "on_each_pair's_order": {"agree": 1, "disagree": 0}, "mean_difference": -0.312, "mean_absolute_difference_as_percent_of_the_mean_size": 64.3, "mean_absolute_difference_in_changes_between_members_as_percent_of_their_mean_size": 1.3}, "one-shot HSE06 against r²SCAN+rVV10": {"on_each_member's_sign": {"agree": 2, "disagree": 0}, "on_each_pair's_order": {"agree": 1, "disagree": 0}, "mean_difference": -0.105, "mean_absolute_difference_as_percent_of_the_mean_size": 21.6, "mean_absolute_difference_in_changes_between_members_as_percent_of_their_mean_size": 32.7}}}, {"quantity": "the film's energy over the compound's usual crystal, against free H2O at 0 K, in meV per cation", "methods_and_checks": ["Single points, in VASP unless another code is named, on r²SCAN+rVV10 structures that the learned potential PET-MAD searched, at 0 K with static nuclei. One-shot HSE06 is HSE06's energy and levels on r²SCAN+rVV10's orbitals, without self-consistency. r²SCAN+rVV10's adsorption energies of water, with no vibrations, against 10 heats measured on oxides' powders: 39% off on average (our mark is 25%), and 10 are too large in size; the changes between them are 59% off (mark 50%), and 26 of 33 go the right way. This missed our marks. r²SCAN+rVV10's adsorption energies of water and ammonia, with no vibrations, against 6 from thermal desorption off single faces of TiO2 and MgO: 24% off on average (our mark is 25%), and 5 are too large in size; the changes between them are 40% off (mark 50%), and 6 of 6 go the right way. This met our marks. r²SCAN+rVV10's surface energies with water, against 7 measured on powders: 62% off on average (our mark is 25%), and 0 are too large in size; the changes between them are 92% off (mark 50%), and 13 of 17 go the right way. This missed our marks. A search with twice the effort, from another seed, found a lower form, by over 0.02 J/m², in 3 of 34 films with an ending or moved ions that keep their phase. The largest gain was 0.09 J/m², or 8% of their mean surface energy. The records give the forms so found, but a film with no such start may have missed as much."], "members": [{"member": "Al2O3", "r²SCAN+rVV10": 104.0, "r²SCAN": 84.2, "PBEsol": 74.7, "LDA": 46.4, "one-shot HSE06": 89.1}, {"member": "Ga2O3", "r²SCAN+rVV10": 81.0, "r²SCAN": 85.2, "PBEsol": 66.9, "LDA": 13.3, "one-shot HSE06": 128.6}], "agreement": {"margin": 3.0, "all methods": {"on_each_member's_sign": {"agree": 2, "disagree": 0}, "on_each_pair's_order": {"agree": 0, "disagree": 1}}, "r²SCAN against r²SCAN+rVV10": {"on_each_member's_sign": {"agree": 2, "disagree": 0}, "on_each_pair's_order": {"agree": 0, "disagree": 0, "too_close_to_tell": 1}, "mean_difference": -7.8, "mean_absolute_difference_as_percent_of_the_mean_size": 13.0, "mean_absolute_difference_in_changes_between_members_as_percent_of_their_mean_size": 104.3}, "PBEsol against r²SCAN+rVV10": {"on_each_member's_sign": {"agree": 2, "disagree": 0}, "on_each_pair's_order": {"agree": 1, "disagree": 0}, "mean_difference": -21.7, "mean_absolute_difference_as_percent_of_the_mean_size": 23.5, "mean_absolute_difference_in_changes_between_members_as_percent_of_their_mean_size": 66.1}, "LDA against r²SCAN+rVV10": {"on_each_member's_sign": {"agree": 2, "disagree": 0}, "on_each_pair's_order": {"agree": 1, "disagree": 0}, "mean_difference": -62.7, "mean_absolute_difference_as_percent_of_the_mean_size": 67.7, "mean_absolute_difference_in_changes_between_members_as_percent_of_their_mean_size": 43.9}, "one-shot HSE06 against r²SCAN+rVV10": {"on_each_member's_sign": {"agree": 2, "disagree": 0}, "on_each_pair's_order": {"agree": 0, "disagree": 1}, "mean_difference": 16.3, "mean_absolute_difference_as_percent_of_the_mean_size": 33.8, "mean_absolute_difference_in_changes_between_members_as_percent_of_their_mean_size": 271.7}}}, {"quantity": "the film's gap, in eV", "methods_and_checks": ["Single points, in VASP unless another code is named, on r²SCAN+rVV10 structures that the learned potential PET-MAD searched, at 0 K with static nuclei. One-shot HSE06 is HSE06's energy and levels on r²SCAN+rVV10's orbitals, without self-consistency. The crystals' ionisation energies in HSE06, one-shot or self-consistent, against 9 from photoemission on oxides and GaN: 7% off on average (our mark is 10%), and 3 are too large in size; the changes between them are 71% off (mark 50%), and 24 of 27 go the right way. This missed our marks. A search with twice the effort, from another seed, found a lower form, by over 0.02 J/m², in 3 of 34 films with an ending or moved ions that keep their phase. The largest gain was 0.09 J/m², or 8% of their mean surface energy. The records give the forms so found, but a film with no such start may have missed as much. With hydrogen on the faces, the levels depend on which of several nearly tied arrangements is lowest. In 33 of our first 94 watered films with several forms, those within 0.1 eV of each other differed by over 0.5 eV in the vacuum's step, and by up to 1.9 eV, or 30% of an ionisation energy. One-shot gaps are wider than self-consistent ones by 10% in TiO2, 32% in CeO2, and within 5% of them in our other compounds that had both."], "members": [{"member": "Al2O3", "r²SCAN+rVV10": 5.37, "one-shot HSE06": 6.33}, {"member": "Ga2O3", "r²SCAN+rVV10": 3.57, "one-shot HSE06": 4.67}], "agreement": {"margin": 0.05, "one-shot HSE06 against r²SCAN+rVV10": {"on_each_member's_sign": {"agree": 2, "disagree": 0}, "on_each_pair's_order": {"agree": 1, "disagree": 0}, "mean_difference": 1.03, "mean_absolute_difference_as_percent_of_the_mean_size": 23.0, "mean_absolute_difference_in_changes_between_members_as_percent_of_their_mean_size": 7.8}}}, {"quantity": "the crystal's ionisation energy through the film's faces, as their mean, in eV", "methods_and_checks": ["Single points, in VASP unless another code is named, on r²SCAN+rVV10 structures that the learned potential PET-MAD searched, at 0 K with static nuclei. One-shot HSE06 is HSE06's energy and levels on r²SCAN+rVV10's orbitals, without self-consistency. The crystals' ionisation energies in HSE06, one-shot or self-consistent, against 9 from photoemission on oxides and GaN: 7% off on average (our mark is 10%), and 3 are too large in size; the changes between them are 71% off (mark 50%), and 24 of 27 go the right way. This missed our marks. A search with twice the effort, from another seed, found a lower form, by over 0.02 J/m², in 3 of 34 films with an ending or moved ions that keep their phase. The largest gain was 0.09 J/m², or 8% of their mean surface energy. The records give the forms so found, but a film with no such start may have missed as much. With hydrogen on the faces, the levels depend on which of several nearly tied arrangements is lowest. In 33 of our first 94 watered films with several forms, those within 0.1 eV of each other differed by over 0.5 eV in the vacuum's step, and by up to 1.9 eV, or 30% of an ionisation energy. One-shot gaps are wider than self-consistent ones by 10% in TiO2, 32% in CeO2, and within 5% of them in our other compounds that had both."], "members": [{"member": "Al2O3", "r²SCAN+rVV10": 6.5, "one-shot HSE06": 7.31}, {"member": "Ga2O3", "r²SCAN+rVV10": 6.58, "one-shot HSE06": 7.36}], "agreement": {"margin": 0.05, "one-shot HSE06 against r²SCAN+rVV10": {"on_each_member's_sign": {"agree": 2, "disagree": 0}, "on_each_pair's_order": {"agree": 0, "disagree": 0, "too_close_to_tell": 1}, "mean_difference": 0.795, "mean_absolute_difference_as_percent_of_the_mean_size": 12.2, "mean_absolute_difference_in_changes_between_members_as_percent_of_their_mean_size": 37.5}}}, {"quantity": "the energy of the change from the bare film, against free H2O at 0 K, in eV for each (H2O taken up)", "methods_and_checks": ["Single points, in VASP unless another code is named, on r²SCAN+rVV10 structures that the learned potential PET-MAD searched, at 0 K with static nuclei. One-shot HSE06 is HSE06's energy and levels on r²SCAN+rVV10's orbitals, without self-consistency. r²SCAN+rVV10's adsorption energies of water, with no vibrations, against 10 heats measured on oxides' powders: 39% off on average (our mark is 25%), and 10 are too large in size; the changes between them are 59% off (mark 50%), and 26 of 33 go the right way. This missed our marks. r²SCAN+rVV10's adsorption energies of water and ammonia, with no vibrations, against 6 from thermal desorption off single faces of TiO2 and MgO: 24% off on average (our mark is 25%), and 5 are too large in size; the changes between them are 40% off (mark 50%), and 6 of 6 go the right way. This met our marks. r²SCAN+rVV10's surface energies with water, against 7 measured on powders: 62% off on average (our mark is 25%), and 0 are too large in size; the changes between them are 92% off (mark 50%), and 13 of 17 go the right way. This missed our marks. A search with twice the effort, from another seed, found a lower form, by over 0.02 J/m², in 3 of 34 films with an ending or moved ions that keep their phase. The largest gain was 0.09 J/m², or 8% of their mean surface energy. The records give the forms so found, but a film with no such start may have missed as much."], "members": [{"member": "Al2O3", "r²SCAN+rVV10": -2.186, "r²SCAN": -2.035, "PBEsol": -1.943, "LDA": -2.389, "one-shot HSE06": -1.825}, {"member": "Ga2O3", "r²SCAN+rVV10": -1.808, "r²SCAN": -1.625, "PBEsol": -1.507, "LDA": -2.011, "one-shot HSE06": -1.381}], "agreement": {"margin": 0.03, "all methods": {"on_each_member's_sign": {"agree": 2, "disagree": 0}, "on_each_pair's_order": {"agree": 1, "disagree": 0}}, "r²SCAN against r²SCAN+rVV10": {"on_each_member's_sign": {"agree": 2, "disagree": 0}, "on_each_pair's_order": {"agree": 1, "disagree": 0}, "mean_difference": 0.167, "mean_absolute_difference_as_percent_of_the_mean_size": 8.4, "mean_absolute_difference_in_changes_between_members_as_percent_of_their_mean_size": 8.5}, "PBEsol against r²SCAN+rVV10": {"on_each_member's_sign": {"agree": 2, "disagree": 0}, "on_each_pair's_order": {"agree": 1, "disagree": 0}, "mean_difference": 0.272, "mean_absolute_difference_as_percent_of_the_mean_size": 13.6, "mean_absolute_difference_in_changes_between_members_as_percent_of_their_mean_size": 15.3}, "LDA against r²SCAN+rVV10": {"on_each_member's_sign": {"agree": 2, "disagree": 0}, "on_each_pair's_order": {"agree": 1, "disagree": 0}, "mean_difference": -0.203, "mean_absolute_difference_as_percent_of_the_mean_size": 10.2, "mean_absolute_difference_in_changes_between_members_as_percent_of_their_mean_size": 0.0}, "one-shot HSE06 against r²SCAN+rVV10": {"on_each_member's_sign": {"agree": 2, "disagree": 0}, "on_each_pair's_order": {"agree": 1, "disagree": 0}, "mean_difference": 0.394, "mean_absolute_difference_as_percent_of_the_mean_size": 19.7, "mean_absolute_difference_in_changes_between_members_as_percent_of_their_mean_size": 17.5}}}, {"quantity": "the mean surface stress, in N/m", "methods_and_checks": ["Single points, in VASP unless another code is named, on r²SCAN+rVV10 structures that the learned potential PET-MAD searched, at 0 K with static nuclei. One-shot HSE06 is HSE06's energy and levels on r²SCAN+rVV10's orbitals, without self-consistency. It hasn't been checked against measurements. A search with twice the effort, from another seed, found a lower form, by over 0.02 J/m², in 3 of 34 films with an ending or moved ions that keep their phase. The largest gain was 0.09 J/m², or 8% of their mean surface energy. The records give the forms so found, but a film with no such start may have missed as much."], "members": [{"member": "Al2O3", "r²SCAN+rVV10": -0.96}, {"member": "Ga2O3", "r²SCAN+rVV10": -0.5}]}]}